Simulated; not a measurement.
{"formula": "HfAuZn3", "space_group": "Pnma", "property": "Bader charges", "method": {"name": "r²SCAN, with Bader's analysis of the density", "program": "our DFT code", "known_error": "In our tests on over 100 crystals, our DFT code's and VASP's mean charges of an element differed by 0.01 e in the median, and by about 0.3 e at most, in perchlorates, where our DFT code's match a calculation with all the electrons."}, "notes": ["Sites are numbered by element in the order of the structure's list, and are given only where an element's atoms differ by 0.05 e or more.", "A Bader charge is not an oxidation state: in a salt it's usually smaller, and in an alloy it also counts how the atoms share the space.", "Our own script averages the atoms' charges, and gives any maximum of the density on a bond between two like atoms of a non-metal or metalloid to those atoms.", "Electrons between the atoms, as in an electride, count as an atom's unless the density has a maximum there.", "The values leave out spin–orbit coupling."], "values": {"mean_charges_e": {"Hf": 1.07, "Au": -1.06, "Zn": 0.0}, "charges_of_unlike_sites_e": {"Zn1": 0.1, "Zn2": -0.14, "Zn3": 0.02}, "mean_basin_volumes_Å3": {"Hf": 16.7, "Au": 21.7, "Zn": 15.0}}, "structure": {"cell": {"a": 8.866, "b": 3.143, "c": 11.981}, "sites": [["Hf", "4c", 0.1444, 0.25, 0.02], ["Au", "4c", 0.1251, 0.25, 0.636], ["Zn", "4c", 0.1081, 0.25, 0.4162], ["Zn", "4c", 0.377, 0.25, 0.3208], ["Zn", "4c", 0.3879, 0.25, 0.7302]], "relaxed_in": "r²SCAN", "starting_structure": "a calculated one from the Alexandria database"}, "ground_state": {"method": "r²SCAN", "program": "our DFT code", "energy_above_hull_meV_per_atom": 80, "magnetic_order": "none"}, "run_times": {"this_property": ["Our DFT code, r²SCAN single point with Bader charges (20 atoms, 264 k-points): 46 s on 16 vCPUs (Intel Xeon)."]}}